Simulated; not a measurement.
{"material": "β-Al₁.₅In₀.₅O₃/β-Al₀.₅Ga₁.₅O₃ on β-Al₁.₅In₀.₅O₃(001)", "family": "junctions of β-Ga₂O₃'s alloys", "design": {"substrate": "beta-Al1.5In0.5O3", "face": "001", "first": "beta-Al1.5In0.5O3", "second": "beta-Al0.5Ga1.5O3"}, "junction": "β-Al₁.₅In₀.₅O₃/β-Al₀.₅Ga₁.₅O₃ on β-Al₁.₅In₀.₅O₃(001)", "structure": "β-gallia", "substrate": "β-Al₁.₅In₀.₅O₃", "face": "(001)", "method": {"program": "dft", "version": "0.2.0 for most permittivities and relaxations of superlattices", "settings": "PAW at 520 eV. Each layer is relaxed in r²SCAN as a strained bulk crystal. Its band edges are those of a dielectric-dependent hybrid, which is PBE0 with its share of exact exchange set once to the inverse of the layer's electronic permittivity in r²SCAN. r²SCAN adds the shifts from a finer k-mesh and from spin–orbit coupling. The potentials at the atoms of an r²SCAN superlattice line up the two layers, whose middles are held while the interfaces relax, and the barriers are the mean of its two interfaces'."}, "check_against_measurements": {"summary": "The barrier for electrons was compared with 10 measured junctions of β-(Al,Ga)₂O₃ on β-Ga₂O₃ (Bhuiyan et al., 2020, 2021 and 2023; Wakabayashi et al., 2018), each a valence offset from photoemission plus measured gaps, with up to 52% Al, which was rounded to eighths. Its mean error was 0.07 eV in a value and 0.12 eV in a change between two junctions, but nine of the ten come from one laboratory and are uncertain by 0.15 to 0.2 eV, and four are on (100), which isn't offered here since its calculated value depends by up to 0.2 eV on where the alloy's cell is cut. The barrier for holes, on which the type of alignment rests, failed its check, and the face's effect, alloys with In or more Al, other substrates and the gaps are unchecked.", "properties": {"barrier for electrons": {"bar": "met", "least_change_taken_as_resolved": "0.2 eV"}}, "failed": {"barrier for holes": "an error in a change of 0.133 eV, against a bar of 0.06 and 0.125 for predicting no change"}}, "warnings": "An alloy is one small ordered cell, the interfaces are undoped, and the atoms don't vibrate. Whether a layer could be grown, or would relax its strain, separate or take another structure, is untested.", "definitions": "The barrier for electrons is the second layer's conduction edge less the first's, and that for holes is the first's valence edge less the second's. Of the four methods, the last is the result, and the only one that the check against measurements speaks of. The substrate only sets the lattice in the plane. Strain is positive under tension, against a lattice that in an alloy is interpolated linearly between calculated ones.", "barriers_from_the_first_layer_into_the_second_eV": {"r²SCAN": {"electrons": -0.389, "holes": -0.074}, "HSE06": {"electrons": -0.29, "holes": -0.105}, "dielectric-dependent hybrid": {"electrons": -0.395, "holes": -0.324}, "that hybrid with spin–orbit coupling": {"electrons": -0.395, "holes": -0.325}}, "calculated_alignment": "straddling (type I)", "layers": [{"material": "β-Al₁.₅In₀.₅O₃", "is_an_ordered_model_of_an_alloy": true, "strains_along_the_cell_vectors_in_the_plane_percent": [0.0, 0.0], "principal_strains_in_the_plane_percent": [0.0, 0.0], "strain_along_the_growth_percent": 0.66, "mean_bonds_A": {"In–O": 2.14, "Al–O": 1.969, "Al–O in tetrahedra": 1.774}, "electronic_permittivity_r2scan": 3.22, "share_of_exact_exchange": 0.311, "orbitals_of_the_edges_r2scan": {"valence": {"O 2p": 0.969, "Al 3p": 0.02}, "conduction": {"O 2s": 0.282, "O 2p": 0.093, "In 5s": 0.324, "In 5p": 0.02, "Al 3s": 0.274, "Al 3p": 0.008}}, "gap_eV": {"r²SCAN": 3.688, "HSE06": 4.748, "dielectric-dependent hybrid": 6.103, "that hybrid with spin–orbit coupling": 6.105}, "structure_before_relaxing_A": {"symbols": ["O", "O", "O", "O", "O", "O", "O", "O", "O", "O", "O", "O", "In", "Al", "In", "Al", "Al", "Al", "Al", "Al"], "cell": [[12.283, 0.0, 0.0], [0.0, 3.035, 0.0], [-1.299988, 0.0, 5.623701]], "positions": [[1.883696, 0.0, 0.618607], [8.025196, 1.5175, 0.618607], [5.758271, 0.0, 1.445291], [11.899771, 1.5175, 1.445291], [9.589946, 0.0, 2.457557], [3.448446, 1.5175, 2.457557], [1.393066, 0.0, 3.166144], [7.534566, 1.5175, 3.166144], [5.224741, 0.0, 4.17841], [-0.916759, 1.5175, 4.17841], [9.099316, 0.0, 5.005094], [2.957816, 1.5175, 5.005094], [7.698584, 0.0, 1.765842], [1.557084, 1.5175, 1.765842], [3.284428, 0.0, 3.857859], [9.425928, 1.5175, 3.857859], [10.911032, 0.0, 1.152859], [4.769532, 1.5175, 1.152859], [0.07198, 0.0, 4.470842], [6.21348, 1.5175, 4.470842]]}, "structure_after_relaxing_A": {"symbols": ["O", "O", "O", "O", "O", "O", "O", "O", "O", "O", "O", "O", "In", "Al", "In", "Al", "Al", "Al", "Al", "Al"], "cell": [[12.283, 0.0, 0.0], [0.0, 3.035, 0.0], [-1.245511, 0.0, 5.660854]], "positions": [[1.686564, -0.0, 0.547674], [8.065881, 1.5175, 0.523594], [5.5726, -0.0, 1.446389], [11.870953, 1.5175, 1.430601], [9.796638, 0.0, 2.56557], [3.317585, 1.5175, 2.233616], [1.24085, -0.0, 3.095284], [7.719904, 1.5175, 3.427238], [5.464888, 0.0, 4.214465], [-0.833464, 1.5175, 4.230254], [9.350925, 0.0, 5.11318], [2.971608, 1.5175, 5.13726], [7.7164, 0.0, 1.879726], [1.423045, 1.5175, 1.678106], [3.321088, -0.0, 3.781128], [9.614444, 1.5175, 3.982748], [10.989992, 0.0, 1.194553], [4.70456, 1.5175, 1.128054], [0.047496, -0.0, 4.466301], [6.332928, 1.5175, 4.5328]]}}, {"material": "β-Al₀.₅Ga₁.₅O₃", "is_an_ordered_model_of_an_alloy": true, "strains_along_the_cell_vectors_in_the_plane_percent": [1.16, 0.93], "principal_strains_in_the_plane_percent": [0.93, 1.16], "strain_along_the_growth_percent": -0.66, "mean_bonds_A": {"Al–O": 1.951, "Ga–O": 1.999, "Ga–O in tetrahedra": 1.849}, "electronic_permittivity_r2scan": 3.57, "share_of_exact_exchange": 0.28, "orbitals_of_the_edges_r2scan": {"valence": {"O 2p": 0.985, "Ga 3d": 0.01}, "conduction": {"O 2s": 0.305, "O 2p": 0.045, "Al 3s": 0.077, "Ga 4s": 0.563, "Ga 4p": 0.009}}, "gap_eV": {"r²SCAN": 3.225, "HSE06": 4.352, "dielectric-dependent hybrid": 5.385, "that hybrid with spin–orbit coupling": 5.385}, "structure_before_relaxing_A": {"symbols": ["O", "O", "O", "O", "O", "O", "O", "O", "O", "O", "O", "O", "Al", "Ga", "Al", "Ga", "Ga", "Ga", "Ga", "Ga"], "cell": [[12.283, 0.0, 0.0], [0.0, 3.035, 0.0], [-1.372429, 0.0, 5.558206]], "positions": [[1.875728, 0.0, 0.611403], [8.017228, 1.5175, 0.611403], [5.739654, 0.0, 1.428459], [11.881154, 1.5175, 1.428459], [9.55829, 0.0, 2.428936], [3.41679, 1.5175, 2.428936], [1.352282, 0.0, 3.12927], [7.493782, 1.5175, 3.12927], [5.170917, 0.0, 4.129747], [-0.970583, 1.5175, 4.129747], [9.034843, 0.0, 4.946803], [2.893343, 1.5175, 4.946803], [7.675837, 0.0, 1.745277], [1.534337, 1.5175, 1.745277], [3.234734, 0.0, 3.812929], [9.376234, 1.5175, 3.812929], [10.896182, 0.0, 1.139432], [4.754682, 1.5175, 1.139432], [0.014389, 0.0, 4.418774], [6.155889, 1.5175, 4.418774]]}, "structure_after_relaxing_A": {"symbols": ["O", "O", "O", "O", "O", "O", "O", "O", "O", "O", "O", "O", "Al", "Ga", "Al", "Ga", "Ga", "Ga", "Ga", "Ga"], "cell": [[12.283, 0.0, 0.0], [0.0, 3.035, 0.0], [-1.405767, 0.0, 5.556272]], "positions": [[1.871133, 0.0, 0.609751], [7.933689, 1.5175, 0.634443], [5.787369, 0.0, 1.440783], [11.890638, 1.5175, 1.445839], [9.469793, 0.0, 2.378764], [3.427319, 1.5175, 2.458343], [1.407439, -0.0, 3.177508], [7.449914, 1.5175, 3.097929], [5.089864, -0.0, 4.115488], [-1.013405, 1.5175, 4.110432], [9.0061, -0.0, 4.94652], [2.943544, 1.5175, 4.921828], [7.629062, -0.0, 1.737026], [1.540985, 1.5175, 1.764295], [3.248171, 0.0, 3.819245], [9.336248, 1.5175, 3.791977], [10.885238, -0.0, 1.157447], [4.778955, 1.5175, 1.15127], [-0.008005, 0.0, 4.398825], [6.098277, 1.5175, 4.405002]]}}], "superlattice": {"thicknesses_A": {"β-Al₀.₅Ga₁.₅O₃": 13.9, "β-Al₁.₅In₀.₅O₃": 14.2}, "atoms_held": [1, 4, 7, 10, 13, 16, 19, 21, 23, 25, 26, 28, 31, 34, 37, 39, 41, 44, 46, 48, 51, 53, 54, 56, 58, 60, 63, 66, 69, 72, 75, 78, 80, 82, 85, 88, 91, 93, 95, 98], "structure_before_relaxing_A": {"symbols": ["O", "O", "O", "O", "O", "O", "O", "O", "O", "O", "O", "O", "O", "O", "O", "O", "O", "O", "O", "O", "O", "O", "O", "O", "O", "O", "O", "O", "O", "O", "Al", "Al", "Al", "Ga", "Ga", "Ga", "Al", "Al", "Ga", "Ga", "Ga", "Ga", "Ga", "Ga", "Ga", "Ga", "Ga", "Ga", "Ga", "Ga", "O", "O", "O", "O", "O", "O", "O", "O", "O", "O", "O", "O", "O", "O", "O", "O", "O", "O", "O", "O", "O", "O", "O", "O", "O", "O", "O", "O", "O", "O", "In", "In", "Al", "Al", "In", "In", "In", "Al", "Al", "Al", "Al", "Al", "Al", "Al", "Al", "Al", "Al", "Al", "Al", "Al"], "cell": [[12.283, 0.0, 0.0], [0.0, 3.035, 0.0], [5.654805, 0.0, 28.042815]], "positions": [[1.871133, 0.0, 0.609751], [12.748366, 0.0, 6.166023], [11.342599, 0.0, 11.722295], [7.933689, 1.5175, 0.634443], [6.527922, 1.5175, 6.190715], [5.122155, 1.5175, 11.746987], [5.787369, 0.0, 1.440783], [4.381602, 0.0, 6.997055], [2.975835, 0.0, 12.553327], [11.890638, 1.5175, 1.445839], [10.484871, 1.5175, 7.002111], [9.079104, 1.5175, 12.558383], [9.469793, 0.0, 2.378764], [8.064026, 0.0, 7.935036], [6.658259, 0.0, 13.491308], [3.427319, 1.5175, 2.458343], [2.021552, 1.5175, 8.014615], [12.898785, 1.5175, 13.570887], [1.407439, 0.0, 3.177508], [12.284672, 0.0, 8.73378], [7.449914, 1.5175, 3.097929], [6.044147, 1.5175, 8.654201], [5.089864, 0.0, 4.115488], [3.684097, 0.0, 9.67176], [11.269595, 1.5175, 4.110432], [9.863828, 1.5175, 9.666704], [9.0061, 0.0, 4.94652], [7.600333, 0.0, 10.502792], [2.943544, 1.5175, 4.921828], [13.820777, 1.5175, 10.4781], [7.629062, 0.0, 1.737026], [6.223295, 0.0, 7.293298], [4.817528, 0.0, 12.84957], [1.540985, 1.5175, 1.764295], [12.418218, 1.5175, 7.320567], [11.012451, 1.5175, 12.876839], [3.248171, 0.0, 3.819245], [14.125404, 0.0, 9.375517], [9.336248, 1.5175, 3.791977], [7.930481, 1.5175, 9.348249], [10.885238, 0.0, 1.157447], [9.479471, 0.0, 6.713719], [8.073704, 0.0, 12.269991], [4.778955, 1.5175, 1.15127], [3.373188, 1.5175, 6.707542], [14.250421, 1.5175, 12.263814], [12.274995, 0.0, 4.398825], [10.869228, 0.0, 9.955097], [6.098277, 1.5175, 4.405002], [4.69251, 1.5175, 9.961274], [9.832391, 0.0, 17.268781], [8.58688, 0.0, 22.929635], [3.928708, 1.5175, 17.244701], [14.966197, 1.5175, 22.905555], [13.718427, 0.0, 18.167496], [12.472916, 0.0, 23.82835], [7.73378, 1.5175, 18.151708], [6.488269, 1.5175, 23.812562], [5.659465, 0.0, 19.286677], [16.696954, 0.0, 24.947531], [11.463412, 1.5175, 18.954723], [10.217901, 1.5175, 24.615577], [10.632188, 0.0, 14.155537], [9.386677, 0.0, 19.816391], [8.141166, 0.0, 25.477245], [4.828242, 1.5175, 14.487491], [15.865731, 1.5175, 20.148345], [14.62022, 1.5175, 25.809199], [14.856226, 0.0, 15.274718], [13.610715, 0.0, 20.935572], [12.365204, 0.0, 26.596426], [8.557874, 1.5175, 15.290507], [7.312363, 1.5175, 20.951361], [6.066852, 1.5175, 26.612215], [6.459263, 0.0, 16.173433], [5.213752, 0.0, 21.834287], [16.251241, 0.0, 27.495141], [12.362946, 1.5175, 16.197513], [11.117435, 1.5175, 21.858367], [9.871924, 1.5175, 27.519221], [15.862227, 0.0, 18.600833], [14.616716, 0.0, 24.261687], [9.568872, 1.5175, 18.399213], [8.323361, 1.5175, 24.060067], [12.712426, 0.0, 14.841381], [11.466915, 0.0, 20.502235], [10.221404, 0.0, 26.163089], [6.722782, 1.5175, 15.043001], [5.477271, 1.5175, 20.703855], [16.51476, 1.5175, 26.364709], [6.852819, 0.0, 17.91566], [5.607308, 0.0, 23.576514], [12.850387, 1.5175, 17.849161], [11.604876, 1.5175, 23.510015], [9.438834, 0.0, 15.526554], [8.193323, 0.0, 21.187408], [6.947812, 0.0, 26.848262], [3.441266, 1.5175, 15.593053], [14.478755, 1.5175, 21.253907], [13.233244, 1.5175, 26.914761]]}, "structure_after_relaxing_A": {"symbols": ["O", "O", "O", "O", "O", "O", "O", "O", "O", "O", "O", "O", "O", "O", "O", "O", "O", "O", "O", "O", "O", "O", "O", "O", "O", "O", "O", "O", "O", "O", "Al", "Al", "Al", "Ga", "Ga", "Ga", "Al", "Al", "Ga", "Ga", "Ga", "Ga", "Ga", "Ga", "Ga", "Ga", "Ga", "Ga", "Ga", "Ga", "O", "O", "O", "O", "O", "O", "O", "O", "O", "O", "O", "O", "O", "O", "O", "O", "O", "O", "O", "O", "O", "O", "O", "O", "O", "O", "O", "O", "O", "O", "In", "In", "Al", "Al", "In", "In", "In", "Al", "Al", "Al", "Al", "Al", "Al", "Al", "Al", "Al", "Al", "Al", "Al", "Al"], "cell": [[12.283, 0.0, 0.0], [0.0, 3.035, 0.0], [5.654805, 0.0, 28.042815]], "positions": [[1.775698, 0.0, 0.502562], [12.748366, 0.0, 6.166023], [11.280747, 0.0, 11.72278], [7.960613, 1.5175, 0.654696], [6.527922, 1.5175, 6.190715], [5.171427, 1.5175, 11.794287], [5.827492, 0.0, 1.455279], [4.381602, 0.0, 6.997055], [3.056617, 0.0, 12.609866], [11.875902, 1.5175, 1.483765], [10.484871, 1.5175, 7.002111], [9.012934, 1.5175, 12.505393], [9.485798, 0.0, 2.38182], [8.064026, 0.0, 7.935036], [6.722265, 0.0, 13.610201], [3.40135, 1.5175, 2.455313], [2.021552, 1.5175, 8.014615], [12.907733, 1.5175, 13.399998], [1.399498, 0.0, 3.155673], [12.284672, 0.0, 8.73378], [7.461393, 1.5175, 3.113525], [6.044147, 1.5175, 8.654201], [5.081625, 0.0, 4.098908], [3.684097, 0.0, 9.67176], [11.267233, 1.5175, 4.136368], [9.863828, 1.5175, 9.666704], [9.0061, 0.0, 4.94652], [7.564378, 0.0, 10.494469], [2.943544, 1.5175, 4.921828], [13.847802, 1.5175, 10.473552], [7.664009, 0.0, 1.768301], [6.223295, 0.0, 7.293298], [4.921528, 0.0, 12.939162], [1.529027, 1.5175, 1.688782], [12.418218, 1.5175, 7.320567], [10.905011, 1.5175, 12.859201], [3.215722, 0.0, 3.816882], [14.125404, 0.0, 9.375517], [9.354044, 1.5175, 3.799957], [7.930481, 1.5175, 9.348249], [10.898144, 0.0, 1.141571], [9.479471, 0.0, 6.713719], [8.021783, 0.0, 12.271024], [4.808211, 1.5175, 1.24159], [3.373188, 1.5175, 6.707542], [14.354007, 1.5175, 12.222707], [12.274995, 0.0, 4.398825], [10.861137, 0.0, 9.951726], [6.098277, 1.5175, 4.405002], [4.712565, 1.5175, 9.990179], [9.803898, 0.0, 17.266942], [8.58688, 0.0, 22.929635], [3.983486, 1.5175, 17.239714], [14.966197, 1.5175, 22.905555], [13.718427, 0.0, 18.167496], [12.46622, 0.0, 23.823498], [7.73378, 1.5175, 18.151708], [6.489869, 1.5175, 23.825752], [5.659465, 0.0, 19.286677], [16.688215, 0.0, 24.924426], [11.463412, 1.5175, 18.954723], [10.229799, 1.5175, 24.638806], [10.684735, 0.0, 14.263587], [9.386677, 0.0, 19.816391], [8.154757, 0.0, 25.475948], [4.800259, 1.5175, 14.323768], [15.865731, 1.5175, 20.148345], [14.602829, 1.5175, 25.810518], [14.91198, 0.0, 15.339008], [13.610715, 0.0, 20.935572], [12.397016, 0.0, 26.628803], [8.498926, 1.5175, 15.246378], [7.312363, 1.5175, 20.951361], [6.057054, 1.5175, 26.620143], [6.406787, 0.0, 16.160713], [5.213752, 0.0, 21.834287], [16.199475, 0.0, 27.392184], [12.348915, 1.5175, 16.232618], [11.117435, 1.5175, 21.858367], [9.87501, 1.5175, 27.563196], [15.862227, 0.0, 18.600833], [14.583035, 0.0, 24.263413], [9.568872, 1.5175, 18.399213], [8.337793, 1.5175, 24.067105], [12.806919, 0.0, 14.918828], [11.466915, 0.0, 20.502235], [10.245727, 0.0, 26.205991], [6.631334, 1.5175, 15.017239], [5.477271, 1.5175, 20.703855], [16.507693, 1.5175, 26.291401], [6.839361, 0.0, 17.909477], [5.607308, 0.0, 23.576514], [12.857032, 1.5175, 17.865905], [11.604876, 1.5175, 23.510015], [9.396313, 0.0, 15.53886], [8.193323, 0.0, 21.187408], [6.956383, 0.0, 26.825391], [3.515003, 1.5175, 15.56313], [14.478755, 1.5175, 21.253907], [13.25363, 1.5175, 26.992418]]}}, "run_times": ["r²SCAN relaxation of a strained layer in the DFT code (20 atoms): 17 s on 16 vCPUs (AMD EPYC).", "r²SCAN bands and permittivity of a strained layer in the DFT code (20 atoms): 182 s on 16 vCPUs (AMD EPYC).", "r²SCAN, HSE06, dielectric-dependent hybrid and spin–orbit levels of a strained layer in the DFT code (20 atoms): 105 s on 16 vCPUs (Intel Xeon).", "r²SCAN relaxation of a strained layer in the DFT code (20 atoms): 18 s on 16 vCPUs (AMD EPYC).", "r²SCAN bands and permittivity of a strained layer in the DFT code (20 atoms): 70 s on 16 vCPUs (AMD EPYC).", "r²SCAN, HSE06, dielectric-dependent hybrid and spin–orbit levels of a strained layer in the DFT code (20 atoms): 60 s on 16 vCPUs (AMD EPYC).", "r²SCAN relaxation of the superlattice (100 atoms): 65 s on 16 vCPUs (AMD EPYC)."]}